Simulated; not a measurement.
{"material": "amorphous Al₀.₅Ti₀.₅O₁.₂₇N₀.₃₂ on GaN", "family": "amorphous insulators on GaN and silicon carbide", "design": {"channel": "GaN", "host": "Ti", "guest": "Al", "share": 0.5, "nitrogen": 0.2}, "what": "one cell of amorphous Al₀.₅Ti₀.₅O₁.₂₇N₀.₃₂", "formula": "Al22Ti22N14O56", "method": "Quenched from the melt with the learned potential PET-MAD, which also gave the vibrations, and relaxed with its cell in r²SCAN (our DFT code). The gap with vibrations is from one snapshot, so its difference from the gap at rest is noisy. A gap is at Γ. It passes over one filled level for every 20 anions, and up to as many empty ones that are spread over fewer than ten atoms. The optical permittivity is from r²SCAN in VASP.", "check_against_measurements": {"summary": "Barriers for holes were compared with 18 photoemission values from three groups, mostly of simple oxides on GaN. A change of insulator within one group's values was 0.63 eV off, against 1.03 eV for predicting no change, but among the metal oxides alone it was hardly better than predicting no change. Barriers for electrons failed the same check (1.6 eV off, no better than no change), and oxynitrides, the interface's own dipole and the other properties are unchecked.", "properties": {"barrier for holes": {"bar": "missed, with an error in a change of 0.63 eV, where 0.5 was allowed and predicting no change gives 1.03", "least_change_taken_as_resolved": "0.65 eV"}}, "failed": {"barrier for electrons": "an error in a change of 1.63 eV, against a bar of 0.50 and 1.60 for predicting no change"}}, "known_limit": "Against 12 measured cases on GaN and SiC, ten of this method's conduction edges were within about 0.8 eV, as often high as low. MgO's was about 3 eV too low, and that of an oxide of Al and Ti 1.5 eV too high. So a change in the barrier for electrons between insulators was no better than predicting none.", "caveats": ["By our own rule, a cell is partly crystallised if its cations' strongest Bragg peak is over half a perfect crystal's. Glassy ones have 0.15 to 0.4 of it, and some lie between.", "The hybrid's gaps of these glasses can miss those of real films by about 2 eV either way. Silica's is 9.9 eV against a measured 8.9 (Afanas'ev and Stesmans, 2000), and MgO's barriers on GaN are 2.3 eV for holes and 0.1 for electrons, against a measured 1.2 and 2.8 (Supardan and colleagues, 2019)."], "quench_ps": 14.1, "partly_crystallised": false, "density_g_cm3": 3.231, "optical_permittivity_zz": 4.108, "gap_ev": {"r2scan": 3.184, "hse06": 4.027, "dielectric_dependent_pbe0": 4.734, "dielectric_dependent_pbe0_with_vibrations": 4.613}, "cations": {"Al": {"anions_around": 4.5, "median_bond_angstrom": 1.831}, "Ti": {"anions_around": 4.864, "median_bond_angstrom": 1.931}}, "largest_force_left_ev_angstrom": 0.037, "structure_from_learned_potential": {"lattice_angstrom": [[11.233, 0.0, 0.0], [0.0, 11.233, 0.0], [0.0, 0.0, 11.233]], "sites_fractional": [["O", 0.7542, 0.7701, 0.6559], ["O", 0.1572, 0.0409, 0.8422], ["Ti", 0.9685, 0.9596, 0.7794], ["Ti", 0.6133, 0.8631, 0.1257], ["Al", 0.447, 0.197, 0.573], ["O", 0.3248, 0.2845, 0.6281], ["O", 0.3597, 0.7018, 0.9187], ["Al", 0.4463, 0.828, 0.8772], ["Al", 0.0625, 0.4161, 0.9312], ["O", 0.7115, 0.9964, 0.0519], ["Al", 0.9019, 0.577, 0.106], ["N", 0.6761, 0.1422, 0.2719], ["O", 0.909, 0.633, 0.8005], ["Al", 0.691, 0.1422, 0.1122], ["Al", 0.1694, 0.3012, 0.651], ["Al", 0.0288, 0.7067, 0.8886], ["Ti", 0.9358, 0.4271, 0.5588], ["N", 0.597, 0.816, 0.9546], ["Al", 0.7604, 0.4319, 0.3429], ["O", 0.925, 0.5959, 0.5487], ["O", 0.6917, 0.5708, 0.3728], ["O", 0.8537, 0.8916, 0.869], ["Ti", 0.1959, 0.961, 0.9871], ["Ti", 0.7003, 0.936, 0.9001], ["O", 0.5544, 0.6094, 0.5924], ["N", 0.1016, 0.8429, 0.2528], ["O", 0.9375, 0.1246, 0.8478], ["Al", 0.744, 0.702, 0.3035], ["N", 0.5222, 0.1477, 0.4433], ["Ti", 0.1693, 0.7789, 0.6248], ["O", 0.8562, 0.4499, 0.2045], ["N", 0.1024, 0.4199, 0.5663], ["Ti", 0.6452, 0.6388, 0.9975], ["O", 0.598, 0.0238, 0.8115], ["O", 0.7254, 0.8243, 0.3985], ["Ti", 0.9591, 0.8128, 0.1762], ["Ti", 0.9579, 0.1189, 0.5577], ["N", 0.1035, 0.1478, 0.6533], ["O", 0.2738, 0.8725, 0.7259], ["O", 0.9096, 0.174, 0.197], ["N", 0.7725, 0.5252, 0.0024], ["O", 0.6598, 0.6111, 0.8224], ["O", 0.2741, 0.6455, 0.1701], ["Al", 0.0872, 0.1859, 0.8402], ["Ti", 0.2411, 0.0188, 0.6727], ["O", 0.129, 0.2787, 0.2162], ["O", 0.4055, 0.0582, 0.6475], ["O", 0.134, 0.8236, 0.9537], ["N", 0.0394, 0.7988, 0.7324], ["O", 0.4993, 0.7043, 0.3676], ["Ti", 0.1646, 0.9674, 0.3695], ["Ti", 0.0336, 0.4166, 0.2498], ["O", 0.9151, 0.4076, 0.3977], ["O", 0.9145, 0.3977, 0.86], ["Ti", 0.5231, 0.5723, 0.4455], ["O", 0.4467, 0.8021, 0.137], ["O", 0.7595, 0.2606, 0.0286], ["O", 0.145, 0.3316, 0.8059], ["O", 0.1277, 0.5166, 0.3194], ["Al", 0.0417, 0.1778, 0.1188], ["Al", 0.9769, 0.6856, 0.4256], ["O", 0.2984, 0.1372, 0.0698], ["Al", 0.8011, 0.5211, 0.8226], ["O", 0.6514, 0.3818, 0.2261], ["O", 0.5102, 0.8157, 0.7308], ["N", 0.909, 0.6772, 0.2722], ["O", 0.5443, 0.2984, 0.6522], ["O", 0.183, 0.9401, 0.5399], ["N", 0.8912, 0.9969, 0.6454], ["O", 0.5131, 0.572, 0.0519], ["O", 0.8696, 0.2606, 0.5805], ["O", 0.9529, 0.7102, 0.0335], ["Al", 0.44, 0.8252, 0.2938], ["Ti", 0.2884, 0.2041, 0.2245], ["Al", 0.7076, 0.3223, 0.6221], ["Ti", 0.2129, 0.5427, 0.5108], ["N", 0.2441, 0.6291, 0.6612], ["O", 0.671, 0.3515, 0.4559], ["Al", 0.4237, 0.3361, 0.7494], ["Ti", 0.7866, 0.8926, 0.5298], ["O", 0.0182, 0.065, 0.4012], ["Al", 0.8835, 0.0652, 0.3047], ["O", 0.3786, 0.4702, 0.8068], ["Al", 0.6197, 0.6989, 0.6984], ["O", 0.0555, 0.2585, 0.9853], ["O", 0.2996, 0.8355, 0.353], ["O", 0.7857, 0.4554, 0.6698], ["Al", 0.3916, 0.667, 0.075], ["Ti", 0.4251, 0.1193, 0.9671], ["O", 0.1268, 0.5661, 0.8887], ["Al", 0.5335, 0.9658, 0.6801], ["O", 0.5485, 0.9354, 0.2767], ["N", 0.263, 0.0808, 0.3231], ["Ti", 0.1984, 0.715, 0.2947], ["O", 0.9305, 0.8081, 0.5129], ["O", 0.086, 0.0319, 0.0792], ["O", 0.3649, 0.5126, 0.4554], ["O", 0.7303, 0.2527, 0.772], ["Ti", 0.8382, 0.2522, 0.8778], ["O", 0.5455, 0.1561, 0.0564], ["O", 0.4184, 0.2856, 0.2683], ["O", 0.6255, 0.958, 0.5591], ["Al", 0.9061, 0.7133, 0.6607], ["Ti", 0.2775, 0.5895, 0.8161], ["Al", 0.7431, 0.3998, 0.102], ["O", 0.0318, 0.4758, 0.0853], ["O", 0.4039, 0.2243, 0.8533], ["O", 0.3727, 0.9557, 0.9364], ["Ti", 0.5743, 0.2621, 0.3284], ["O", 0.8668, 0.932, 0.2231], ["N", 0.1406, 0.6919, 0.4628], ["N", 0.6918, 0.7278, 0.1497], ["O", 0.7997, 0.0469, 0.4399], ["Ti", 0.6262, 0.0315, 0.3924]]}, "structure_after_r2scan": {"lattice_angstrom": [[11.052, 0.045, 0.029], [0.045, 11.482, -0.425], [0.029, -0.425, 11.108]], "sites_fractional": [["O", 0.7561, 0.7684, 0.6578], ["O", 0.1535, 0.0411, 0.8364], ["Ti", 0.9727, 0.9551, 0.7804], ["Ti", 0.6295, 0.8673, 0.1333], ["Al", 0.4486, 0.1953, 0.5827], ["O", 0.3273, 0.2837, 0.6402], ["O", 0.362, 0.7083, 0.9196], ["Al", 0.4514, 0.8303, 0.887], ["Al", 0.0649, 0.4189, 0.9312], ["O", 0.7188, 0.9993, 0.0553], ["Al", 0.9032, 0.577, 0.1062], ["N", 0.6912, 0.1326, 0.287], ["O", 0.9094, 0.6336, 0.7955], ["Al", 0.7185, 0.1504, 0.1226], ["Al", 0.171, 0.3027, 0.6558], ["Al", 0.0283, 0.7087, 0.8863], ["Ti", 0.9368, 0.4183, 0.5531], ["N", 0.6054, 0.8168, 0.9589], ["Al", 0.7526, 0.4247, 0.3394], ["O", 0.9347, 0.5836, 0.5407], ["O", 0.6832, 0.5653, 0.3636], ["O", 0.8554, 0.8948, 0.8695], ["Ti", 0.2006, 0.9661, 0.9795], ["Ti", 0.6993, 0.938, 0.9041], ["O", 0.5513, 0.6139, 0.588], ["N", 0.097, 0.8488, 0.2547], ["O", 0.9341, 0.1255, 0.8396], ["Al", 0.7421, 0.6933, 0.3045], ["N", 0.5212, 0.148, 0.4464], ["Ti", 0.1733, 0.7792, 0.6219], ["O", 0.8496, 0.452, 0.1997], ["N", 0.1045, 0.4121, 0.5672], ["Ti", 0.6462, 0.6402, 0.9962], ["O", 0.5826, 0.0282, 0.8322], ["O", 0.7148, 0.813, 0.4051], ["Ti", 0.9523, 0.8077, 0.1819], ["Ti", 0.9571, 0.1143, 0.5568], ["N", 0.1048, 0.1534, 0.6533], ["O", 0.2763, 0.88, 0.7128], ["O", 0.8875, 0.1566, 0.1756], ["N", 0.771, 0.5234, 0.9992], ["O", 0.6617, 0.6123, 0.8179], ["O", 0.2738, 0.6485, 0.1717], ["Al", 0.0864, 0.1865, 0.836], ["Ti", 0.2359, 0.0234, 0.6643], ["O", 0.1129, 0.2764, 0.2158], ["O", 0.4047, 0.0618, 0.6503], ["O", 0.1326, 0.8301, 0.9479], ["N", 0.0397, 0.7941, 0.7284], ["O", 0.4818, 0.7018, 0.3663], ["Ti", 0.1589, 0.9824, 0.3646], ["Ti", 0.0208, 0.4141, 0.2477], ["O", 0.9058, 0.3898, 0.3883], ["O", 0.9192, 0.4017, 0.8531], ["Ti", 0.5155, 0.5752, 0.4391], ["O", 0.4538, 0.804, 0.1388], ["O", 0.7592, 0.264, 0.021], ["O", 0.152, 0.3295, 0.8155], ["O", 0.0996, 0.5146, 0.3409], ["Al", 0.029, 0.1775, 0.1101], ["Al", 0.9887, 0.6634, 0.4165], ["O", 0.307, 0.1434, 0.0655], ["Al", 0.8053, 0.5214, 0.8187], ["O", 0.6516, 0.3622, 0.2213], ["O", 0.5136, 0.8196, 0.7364], ["N", 0.9089, 0.6715, 0.2676], ["O", 0.5466, 0.3022, 0.657], ["O", 0.1684, 0.9451, 0.5335], ["N", 0.9041, 0.9886, 0.6421], ["O", 0.5127, 0.5746, 0.0472], ["O", 0.8684, 0.2548, 0.5703], ["O", 0.9544, 0.7059, 0.0337], ["Al", 0.4474, 0.8278, 0.2971], ["Ti", 0.2834, 0.2063, 0.2228], ["Al", 0.7074, 0.3213, 0.6191], ["Ti", 0.2097, 0.538, 0.5059], ["N", 0.242, 0.6307, 0.6578], ["O", 0.6655, 0.3521, 0.4546], ["Al", 0.4274, 0.3397, 0.7633], ["Ti", 0.7913, 0.882, 0.5331], ["O", 0.009, 0.0778, 0.3901], ["Al", 0.8624, 0.0672, 0.3028], ["O", 0.3768, 0.4771, 0.81], ["Al", 0.6217, 0.7005, 0.7005], ["O", 0.0422, 0.2606, 0.9833], ["O", 0.304, 0.8589, 0.352], ["O", 0.7896, 0.4527, 0.6638], ["Al", 0.3916, 0.6723, 0.0745], ["Ti", 0.4471, 0.1245, 0.9685], ["O", 0.1265, 0.5692, 0.8872], ["Al", 0.5268, 0.9669, 0.6905], ["O", 0.5563, 0.934, 0.287], ["N", 0.2587, 0.0909, 0.321], ["Ti", 0.2083, 0.7363, 0.2981], ["O", 0.9283, 0.788, 0.5068], ["O", 0.0928, 0.0398, 0.08], ["O", 0.3616, 0.5051, 0.4498], ["O", 0.7348, 0.2556, 0.7639], ["Ti", 0.8425, 0.2584, 0.873], ["O", 0.5592, 0.1566, 0.0744], ["O", 0.4153, 0.2817, 0.2766], ["O", 0.6263, 0.9633, 0.5714], ["Al", 0.908, 0.7054, 0.655], ["Ti", 0.276, 0.5956, 0.814], ["Al", 0.733, 0.4033, 0.0948], ["O", 0.035, 0.4784, 0.0868], ["O", 0.4276, 0.2387, 0.8705], ["O", 0.375, 0.9588, 0.9408], ["Ti", 0.5741, 0.2515, 0.3325], ["O", 0.8514, 0.9253, 0.2248], ["N", 0.1535, 0.6939, 0.4565], ["N", 0.6965, 0.7277, 0.1506], ["O", 0.8023, 0.0314, 0.4495], ["Ti", 0.6299, 0.0303, 0.4085]]}, "run_times": ["r²SCAN and HSE06 on the channel's crystal in our DFT code (4 atoms): 11 s on 16 vCPUs (Intel Xeon).", "melt, quench and vibrations of the glass with PET-MAD, 6 runs (114 atoms): 3,258 to 14,313 s each on 4 vCPUs (AMD EPYC).", "r²SCAN relaxation of the glass in our DFT code, 6 runs (114 atoms): 210 to 437 s each on 16 vCPUs (AMD EPYC, Intel Xeon).", "levels of the glass in our DFT code, once with HSE06 and twice with dielectric-dependent PBE0, 6 runs (114 atoms): 281 to 452 s each on 16 vCPUs (AMD EPYC, Intel Xeon).", "melt and quench of the insulator on the channel with PET-MAD, 10 runs (295 atoms): 728 to 14,176 s each on 16 vCPUs (AMD EPYC, Intel Xeon).", "r²SCAN relaxation of the stack in our DFT code, 10 runs (385 atoms): 306 to 834 s each on 16 vCPUs (AMD EPYC, Intel Xeon)."]}